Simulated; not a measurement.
{"formula": "Ta2Fe3Rh", "space_group": "P6_3/mmc", "property": "magnetic ground state among collinear orders", "method": {"name": "r²SCAN", "program": "dft", "known_error": "On metals of V to Ni other than oxides and halides in our tests, it told rightly whether a magnet has a net moment or is an antiferromagnet in 82 of 96, made strong magnets' net moments 14% too large on average, and gave moments to 13 of 22 that have no magnetic order. Its competing phases and elements may have used any of our builds. Put on one zero, their energies agreed within 0.13 meV per atom in nine of ten, but about one magnetic run in fifty ended in another state."}, "notes": ["The moments are spins alone, and a site's is that within a sphere whose radius is about 0.4 of its atom's shortest bond.", "The values with spin–orbit coupling rest on a further run, with no atom moved and the spins started along c. All the others leave it out.", "r²SCAN puts the magnetic metals Cr, Fe and Co too low in energy beside many of their compounds, so one that has been made can seem unstable, most of all where that element is among its competing phases.", "Plain r²SCAN's moments in the antiferromagnetic metals that we tested were about right where the measured ones are large, but 1 to 2 μB too high where those are about 2 μB or less. Plain r²SCAN also gives moments, small or large, to many metals that have no magnetic order."], "caution": "Some of these results are doubtful; see the notes after them.", "values": {"magnetic_order": "antiferromagnetic", "kind_of_order_is_decided_in_this_method": true, "net_moment_μB_per_formula_unit": 0.0, "site_moments_μB": {"Ta": [0.06, -0.06], "Fe": [2.61, -2.61]}, "with_spin_orbit": {"sizes_of_spin_moments_μB": {"Fe": 2.59}}, "without_it_on_the_same_k_points": {"sizes_of_spin_moments_μB": {"Fe": 2.59}}, "list_of_orders": [{"order": "the ground state's order (spins opposed in none of the Fe–Fe pairs at 2.36 Å, none at 2.52 Å and all at 4.33 Å)", "energy_meV_per_magnetic_atom": -58}, {"order": "spins opposed in none of the Fe–Fe pairs at 2.36 Å, 2/3 at 2.52 Å and 1/3 at 4.33 Å", "energy_meV_per_magnetic_atom": -39}, {"order": "spins opposed in none of the Fe–Fe pairs at 2.36 Å, 2/3 at 2.52 Å and 2/3 at 4.33 Å", "energy_meV_per_magnetic_atom": -36}, {"order": "spins opposed in none of the Fe–Fe pairs at 2.36 Å, none at 2.52 Å and half at 4.33 Å", "energy_meV_per_magnetic_atom": -28}, {"order": "parallel spins", "energy_meV_per_magnetic_atom": 0}]}, "structure": {"cell": {"a": 4.894, "c": 8.098}, "sites": [["Ta", "4f", "1/3", "2/3", 0.0589], ["Fe", "6h", 0.8265, 0.653, 0.25], ["Rh", "2a", 0, 0, 0]], "relaxed_in": "r²SCAN", "starting_structure": "a guess, made by putting other elements into a structure that a learned potential had relaxed, and scaling its cell"}, "ground_state": {"method": "r²SCAN", "program": "dft", "energy_above_hull_meV_per_atom": 63}, "notes_on_the_results": {"notes": ["By their coarse meshes of k-points, the list's energies can be several meV off.", "Spins are parallel out to 4.24 Å, and opposed in all of the Fe–Fe pairs at 4.31 Å and in 2/5 at 4.90 Å. The spins form alternating (001) layers, 4.0 Å apart.", "This is the lowest state found from 15 collinear starts. The list's distances and energies, per Fe, are from rougher runs with fewer k-points, on the structure relaxed from parallel spins. With the two compared states relaxed and with the full k-points, this state lies 61 meV per Fe below parallel spins. The list leaves out further states, from +43 up."]}}